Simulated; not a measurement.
{"formula": "SiB6", "space_group": "R-3m", "property": "relaxed structure and formation energy", "method": {"name": "r²SCAN", "program": "dft", "known_error": "On alloys and other crystals with few anions or none in our tests, it missed measured formation enthalpies by 0.05 eV per atom and volumes by 1.5% on average. Its competing phases and elements may have used one too. Put on one zero, their energies agreed within 0.13 meV per atom in nine of ten, but about one magnetic run in fifty ended in another state."}, "notes": ["A learned potential took the relaxation's first steps, and DFT finished it. No distortion of lower symmetry was looked for, except any that an order of spins or orbitals brings, so the crystal may be unstable against one.", "The hull is built from a list of measured and predicted phases of these elements, in the same method. Most of those were relaxed by a learned potential and then loosely by DFT, which in a few left the potential's cell as it was.", "The states at the Fermi level are averaged over about 0.1 eV.", "A label such as B1 counts that element's sites, in the structure's order.", "r²SCAN can give a metal moments that are too large, or that the real one lacks, and can choose the wrong order."], "caution": "Some of these results are doubtful; see the notes after them.", "structure": {"cell": {"a": 6.123, "c": 11.973}, "sites": [["Si", "6c", 0, 0, 0.1048], ["B", "18h", 0.1048, 0.8952, 0.3818], ["B", "18h", 0.1506, 0.8494, 0.5279]], "relaxed_in": "r²SCAN", "before_relaxation": {"source": "a calculated one from the Open Quantum Materials Database", "space_group": "R-3m", "cell": {"a": 6.086, "c": 12.094}, "sites": [["Si", "6c", 0, 0, 0.0963], ["B", "18h", 0.1046, 0.8954, 0.3816], ["B", "18h", 0.1507, 0.8493, 0.5267]]}}, "values": {"formation_energy_eV_per_atom": 0.047, "energy_above_hull_meV_per_atom": 72, "cohesive_energy_eV_per_atom": 5.93, "band_gap_eV": 0.0, "states_at_fermi_level_per_eV_per_atom": 0.22, "unenhanced_sommerfeld_coefficient_mJ_per_K2_per_mol_of_atoms": 0.52, "density_g_per_cm3": 2.38, "volume_Å3_per_atom": 9.25, "magnetic_order": "ferromagnetic", "kind_of_order_is_decided_in_this_method": false, "net_moment_μB_per_formula_unit": 0.55, "dimensions_of_bonding": 3, "is_polar": false, "nearest_neighbours_Å": {"B–B": 1.73, "Si–B": 1.98}, "neighbours": {"Si": "3 B at 1.98 Å and 1 Si at 2.51 Å [SiB₃, with angles of 116°]", "B1": "6 B at 1.75 to 1.92 Å", "B2": "5 B (2 at 1.73, 2 at 1.78 and 1 at 1.82 Å) and 1 Si at 1.98 Å"}, "lowest_mixture_of_other_formulas": [{"formula": "SiB3", "space_group": "Imma", "share_of_atoms": 0.571, "formation_energy_eV_per_atom": -0.043, "structure_is_from": "the Materials Project"}, {"formula": "B", "share_of_atoms": 0.429}], "energy_above_that_mixture_meV_per_atom": 72}, "measured": ["Measured on B6Si (Pnnm): band gap 0.5 eV (approximate).", "Measured on SiB6 (orthorhombic, Pnnm): density 2.43 g/cm³ (300 K, pycnometric).", "Measured on B6Si (Pnnm): density 2.43 g/cm³ (theoretical density).", "Measured on SiB6 (phase not stated): formation enthalpy -122 kJ/mol.", "Measured on SiB6 (phase not stated): formation enthalpy -117 kJ/mol.", "Measured on SiB6 (Pm-3m): volume 10.06 Å³/atom (diffraction)."], "notes_on_the_results": {"notes": ["The formation energy is relative to diamond Si and α-rhombohedral B.", "Another structure of this formula, one from the Materials Project in space group Pm-3m, lies 461 meV per atom above the crystal.", "The magnetic order is undecided, since no order with opposed spins was tried.", "Its electrons could fill whole bands, but these overlap the next by at least 1.07 eV."]}, "run_times": {"relaxation_and_ground_state": ["The learned potential PET-MAD, first guess at the structure, which DFT may not use (14 atoms): 15 s on 4 vCPUs (Intel Xeon).", "r²SCAN single point, 4 runs (14 atoms): from 4 s (80 k-points, spin-polarised) to 11 s (676 k-points) on 4 vCPUs, summing to 32 s.", "r²SCAN single point, 2 runs (14 atoms, spin-polarised): 6 s (400 k-points, light settings) and 7 s (640 k-points) on 16 vCPUs.", "r²SCAN relaxation (14 atoms, 7×7×7 k-mesh, spin-polarised, 6 steps): 3 s on one H100 GPU.", "r²SCAN relaxation, 2 runs (14 atoms): 18 s (676 k-points, 5 steps) and 21 s (7×7×7 k-mesh, 8 steps) on 4 vCPUs (Intel Xeon).", "r²SCAN single point with band energies (14 atoms, 640 k-points, bands at 213 k-points, spin-polarised): 13 s on 16 vCPUs (AMD EPYC).", "Together these used 13 vCPU-minutes and 3 s of an H100."]}}